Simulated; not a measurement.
{"formula": "KGdZnSe3", "space_group": "Cmcm", "property": "Mössbauer parameters", "of": {"nucleus": "155Gd"}, "method": {"name": "r²SCAN+rVV10", "program": "dft", "known_error": "In our tests its isomer shifts missed 17 measured ones by 0.02 mm/s on average, of a range of 0.7."}, "notes": ["The parameters are for atoms at rest. Velocities are for the γ ray of 86.5 keV. The coupling is eQVzz, for the ground level's tabulated quadrupole moment Q of +1270 mb (Stone, IAEA, INDC(NDS)-0833, 2021).", "The isomer shift is against a source in SmPd₃, from the density at the nucleus by a straight line that is fitted to the measured shifts of 17 sites. Thirteen of those sites are in closely related silicides, and none is in an oxide. In our tests on three metals, Vzz was 0.4 to 1.6 times the measured one.", "Spin–orbit coupling is left out, which can move the gradients at and beside Gd. In our tests it moved some heavy elements' by next to nothing, and Bi's in Bi₂Se₃ by over half.", "The gradients are those of the magnetic state, whose order, uneven filling of the orbitals or slight distortion can give a site a gradient or an asymmetry that the structure's symmetry forbids.", "The remaining notes are on the crystal's structure and ground state.", "The gap in r²SCAN+rVV10 is typically 20 to 30% too narrow, by our tests.", "r²SCAN+rVV10 can choose the wrong magnetic order, or give one to a crystal that really has none."], "structure": {"cell": {"a": 4.128, "b": 14.38, "c": 10.968}, "sites": [["K", "4c", 0, 0.2537, 0.25], ["Gd", "4a", 0, 0, 0], ["Zn", "4c", 0, 0.5381, 0.25], ["Se", "4c", 0, 0.9339, 0.25], ["Se", "8f", 0, 0.3694, 0.5655]], "relaxed_in": "r²SCAN+rVV10", "starting_structure": "a calculated one from the Alexandria database"}, "values": {"sites": {"Gd": {"isomer_shift_mm_per_s": 0.52, "quadrupole_coupling_mm_per_s": 3.36, "Vzz_1e21_V_per_m2": 7.63, "asymmetry": 0.17, "Vzz_axis": "towards a neighbouring Se"}}}, "ground_state": {"method": "r²SCAN+rVV10", "program": "dft", "energy_above_hull_meV_per_atom": 19, "magnetic_order": "antiferromagnetic"}, "notes_on_the_results": {"notes": ["No hyperfine field is given, since in our tests at Eu and Gd its contact part was 3 to 8 times the whole measured field."]}, "run_times": {"this_property": ["r²SCAN+rVV10 single point with electric field gradients (24 atoms, 72 k-points, spin-polarised): 1.7 min on 16 vCPUs (Intel Xeon)."]}}